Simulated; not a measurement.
{"formula": "C10H14MgN4O8", "space_group": "P-1", "property": "relaxed structure and formation energy", "method": {"name": "r²SCAN+rVV10", "program": "dft", "known_error": "On molecular and organic crystals with hydrogen in our tests, none with a Hubbard U, it put 14 formation energies 0.1 eV per atom below their measured enthalpies, and made volumes 5% too small, on average. Its competing phases and elements may have used any of our builds. Put on one zero, their energies agreed within 0.13 meV per atom in nine of ten, but about one magnetic run in fifty ended in another state."}, "notes": ["The hull is built from a list of measured and predicted phases of these elements, in the same method. Most of those were relaxed by a learned potential and then loosely by DFT, which in a few left the potential's cell as it was.", "The formation energy leaves out zero-point energy, which matters with so much hydrogen.", "The cohesive energy is relative to free atoms, and not to free molecules.", "An organic compound can lie far above the hull and still keep, since its bonds change only over high barriers.", "The groups are judged by their atoms' distances, and leave out bonds to metals.", "A label such as C1 counts that element's sites, in the structure's order.", "The formation energy is relative to hcp Mg, graphite, O₂ molecules, N₂ molecules and H₂ molecules.", "Our list of phases has no other structure of this formula, so none was compared.", "In a crystal of molecules, the gap in r²SCAN+rVV10 was typically 35 to 45% narrower than by G₀W₀ in our tests."], "values": {"formation_energy_eV_per_atom": -0.615, "energy_above_hull_meV_per_atom": 213, "cohesive_energy_eV_per_atom": 4.77, "band_gap_eV": 3.48, "gap_is_direct": false, "least_direct_gap_eV": 3.51, "density_g_per_cm3": 1.71, "volume_Å3_per_atom": 9.01, "magnetic_order": "none", "covalent_groups_of_non_metals_per_formula_unit": {"C5H3N2O2": 2, "H2O": 4}, "dimensions_of_bonding": 0, "is_polar": false, "nearest_neighbours_Å": {"O–H": 0.97, "C–H": 1.08, "C–O": 1.25, "N–N": 1.32, "C–N": 1.33, "Mg–O": 2.04}, "neighbours": {"Mg": "4 O (2 at 2.04 and 2 at 2.08 Å) and 2 N at 2.17 Å [MgO₄N₂ octahedron, angles 78 to 102°]", "C1": "2 O at 1.25 and 1.26 Å (126° apart) and 1 C at 1.52 Å", "C2": "1 N at 1.33 Å and 2 C at 1.39 and 1.52 Å", "C3 and C5": "1 H at 1.08 Å and 2 C at 1.38 to 1.39 Å (C–C–C 117 to 118°)", "C4": "1 H at 1.09 Å, 1 N at 1.33 Å and 1 C at 1.39 Å (N–C–C 123°)", "O1": "2 H at 0.98 and 0.99 Å (109° apart) and 1 Mg at 2.08 Å", "O2": "1 C at 1.26 Å and 1 Mg at 2.04 Å", "O3": "1 C at 1.25 Å", "O4": "2 H at 0.97 and 0.98 Å (106° apart)", "N1": "1 N at 1.32 Å, 1 C at 1.33 Å (N–N–C 121°) and 1 Mg at 2.17 Å", "N2": "1 N at 1.32 Å and 1 C at 1.33 Å (N–N–C 119°)", "H1, H2 and H6": "1 C at 1.08 to 1.09 Å", "H3": "1 O at 0.99 Å, facing 1 O at 1.74 Å (O–H···O 163°)", "H4 and H7": "1 O at 0.97 to 0.98 Å, facing 1 O at 1.77 to 1.83 Å (O–H···O 172 to 176°)", "H5": "1 O at 0.98 Å, facing 1 N at 1.85 Å (O–H···N 163°)"}, "lowest_mixture_of_other_formulas": [{"formula": "NH4CH2O2N", "space_group": "Ibam", "share_of_atoms": 0.446, "formation_energy_eV_per_atom": -0.731, "structure_is_from": "the Materials Project"}, {"formula": "(NH4)2CO3·H2O", "space_group": "Pnma", "share_of_atoms": 0.23, "formation_energy_eV_per_atom": -0.855, "structure_is_from": "OQMD"}, {"formula": "C", "share_of_atoms": 0.189}, {"formula": "MgCO3", "space_group": "R-3c", "share_of_atoms": 0.135, "formation_energy_eV_per_atom": -2.26, "structure_is_from": "the Materials Project"}], "energy_above_that_mixture_meV_per_atom": 213}, "measured": ["Measured at an unlisted temperature: a = 5.338 Å, b = 7.468 Å, c = 9.641 Å, α = 79.23°, β = 88.91° and γ = 71.93° (Acta Crystallographica E, 2006; COD 2207777). The relaxed volume is 7.1% smaller. In the measured cell, the relaxed fractional coordinates put every atom but H within 0.13 Å of its measured place, and every H within 0.29 Å. A measured place of H is often rough, above all where it was found with X-rays, which hardly see H and put it too near the atom that it is bonded to.", "Measured: volume 9.69 Å³/atom (293 K, diffraction)."], "structure": {"cell": {"a": 5.192, "b": 7.121, "c": 9.524, "alpha": 80.86, "beta": 90.61, "gamma": 73.73}, "sites": [["Mg", "1a", 0, 0, 0], ["C", "2i", 0.1103, 0.1699, 0.7231], ["C", "2i", 0.1605, 0.6906, 0.2543], ["C", "2i", 0.2868, 0.5185, 0.3494], ["C", "2i", 0.3601, 0.5237, 0.809], ["C", "2i", 0.4662, 0.5934, 0.6843], ["O", "2i", 0.1726, 0.1898, 0.086], ["O", "2i", 0.2091, 0.0265, 0.8216], ["O", "2i", 0.2172, 0.2102, 0.609], ["O", "2i", 0.2616, 0.0314, 0.3656], ["N", "2i", 0.2711, 0.7462, 0.135], ["N", "2i", 0.4893, 0.3576, 0.8963], ["H", "2i", 0.1668, 0.603, 0.843], ["H", "2i", 0.1929, 0.4743, 0.4451], ["H", "2i", 0.2334, 0.143, 0.1871], ["H", "2i", 0.2296, 0.0982, 0.448], ["H", "2i", 0.3114, 0.2381, 0.0348], ["H", "2i", 0.3554, 0.731, 0.6173], ["H", "2i", 0.4498, 0.9492, 0.3771]], "relaxed_in": "r²SCAN+rVV10", "before_relaxation": {"source": "a measured one from the Crystallography Open Database", "space_group": "P-1", "cell": {"a": 5.338, "b": 7.468, "c": 9.641, "alpha": 79.23, "beta": 88.91, "gamma": 71.93}, "sites": [["Mg", "1a", 0, 0, 0], ["C", "2i", 0.1101, 0.1727, 0.7241], ["C", "2i", 0.1614, 0.6913, 0.2514], ["C", "2i", 0.2862, 0.5222, 0.3451], ["C", "2i", 0.3647, 0.5153, 0.813], ["C", "2i", 0.4694, 0.5855, 0.6899], ["O", "2i", 0.1665, 0.1751, 0.0874], ["O", "2i", 0.2068, 0.0324, 0.8219], ["O", "2i", 0.212, 0.213, 0.6101], ["O", "2i", 0.2588, 0.0257, 0.3702], ["N", "2i", 0.2684, 0.7476, 0.1329], ["N", "2i", 0.4889, 0.353, 0.8995], ["H", "2i", 0.19, 0.592, 0.843], ["H", "2i", 0.191, 0.478, 0.431], ["H", "2i", 0.202, 0.131, 0.178], ["H", "2i", 0.21, 0.09, 0.452], ["H", "2i", 0.278, 0.215, 0.033], ["H", "2i", 0.372, 0.711, 0.63], ["H", "2i", 0.441, 0.932, 0.381]]}}, "notes_on_the_results": {"notes": ["DFT reaches this structure both by itself and after a learned potential has taken the relaxation's first steps. No distortion of lower symmetry was looked for, except any that an order of spins or orbitals brings, so the crystal may be unstable against one.", "Its volume ends 7% smaller than in the measured structure from which it began. The calculation leaves out thermal and zero-point expansion.", "The strongest bonds, judged by their lengths, form separate MgC₁₀O₆N₄H₁₀ and H₂O groups, and the shortest contact between those is O–H at 1.74 Å. Between atoms other than H it is O–O at 2.70 Å.", "No moments survive from a start with parallel spins.", "The band gap is indirect, from the zone-boundary point k = (0, 0.5, 0) to the zone-boundary point k = (0, 0, 0.5). The least direct gap lies at a point near k = (−0.03, 0.34, 0.56). Here k is in the reciprocal axes of the conventional cell."]}, "run_times": {"relaxation_and_ground_state": ["The learned potential PET-MAD, first guess at the structure, which DFT may not use (37 atoms): 31 s on 4 vCPUs (AMD EPYC).", "r²SCAN+rVV10 single point, 2 runs (37 atoms, 30 k-points, spin-polarised): 9 to 11 s each on 16 vCPUs (AMD EPYC).", "r²SCAN+rVV10 relaxation, 4 runs (37 atoms): from 13 s (24 k-points, 8 steps) to 30 s (30 k-points, 13 steps) on 16 vCPUs, summing to 72 s.", "r²SCAN+rVV10 single point with band energies, 3 runs (37 atoms, 36 k-points): from 7 s (bands at 61 k-points) to 15 s (bands at 110 k-points) on 16 vCPUs (AMD EPYC), summing to 29 s.", "Together these used 34 vCPU-minutes."]}}